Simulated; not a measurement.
{"formula": "BiTa7O19", "space_group": "P6_322", "property": "effective masses", "method": {"name": "r²SCAN without spin–orbit coupling or phonons, as the bare bands' conductivity masses, averaged over each edge's carriers at 300 K", "program": "The DFT code and BoltzTraP2 26.3.1", "known_error": "Without spin–orbit coupling, masses in compounds of Tl, Pb, Bi, Po or At can be far off, and in our tests on two lead chalcogenides were about four times the measured ones or more."}, "notes": ["A carrier's mass is the harmonic mean over directions.", "The distance to the next band is the least at one k-point, among the states within 0.1 eV of the edge.", "Spin–orbit coupling on its heavy atoms can change the masses markedly.", "Values are capped at 50 mₑ. A heavier mass is only rough, and the interpolation's noise can make it far too light.", "The remaining notes are on the crystal's structure and ground state.", "With spin–orbit coupling a gap in r²SCAN is usually too narrow, so it needn't be nearer the real one than the gap without."], "caution": "Some of these results are doubtful; see the notes after them.", "structure": {"cell": {"a": 6.237, "c": 20.11}, "sites": [["Bi", "2c", "1/3", "2/3", 0.25], ["Ta", "2d", "1/3", "2/3", 0.75], ["Ta", "12i", 0.0026, 0.3597, 0.9059], ["O", "4f", "1/3", "2/3", 0.1125], ["O", "4f", "1/3", "2/3", 0.5907], ["O", "6g", 0.3968, 0, 0], ["O", "12i", 0.0024, 0.2459, 0.4036], ["O", "12i", 0.0478, 0.4302, 0.8065]], "relaxed_in": "r²SCAN", "starting_structure": "a calculated one from the Materials Project"}, "values": {"electron_mass_mₑ": 2.8, "electron_masses_by_direction_mₑ": {"in the ab plane": 2.1, "along c": 10}, "electron_density_of_states_mass_mₑ": 6.3, "effective_density_of_conduction_states_at_300_K_per_cm3": 3.9e+20, "conduction_bottom_at": "M", "distance_to_the_next_conduction_band_eV": 0.0, "hole_mass_mₑ": 2.6, "hole_masses_by_direction_mₑ": {"in the ab plane": 1.8, "along c": "over 50"}, "hole_density_of_states_mass_mₑ": 5.4, "effective_density_of_valence_states_at_300_K_per_cm3": 3.2e+20, "valence_top_at": "K", "distance_to_the_next_valence_band_eV": 0.0}, "ground_state": {"method": "r²SCAN", "program": "dft", "energy_above_hull_meV_per_atom": 9, "magnetic_order": "none"}, "notes_on_the_results": {"notes": ["Holes, whose edge lies at K: 1.76 mₑ in the ab plane and 83 along c, with a harmonic mean of 2.61. Their density-of-states mass, with all bands and valleys, is 5.42 mₑ. Two bands meet at the edge, to within 5 meV.", "With spin–orbit coupling the conduction bottom is at K, so the electrons' masses may differ from these.", "The remaining notes are on the crystal's structure and ground state.", "The crystal lies 9 meV per atom above another structure of this formula, a measured one (COD 1561859) in space group P-6c2.", "The ground state's band edges weren't searched for again with spin–orbit coupling, so its gap with that may be too wide.", "Without spin–orbit coupling, a wide gap in r²SCAN of an oxide of Bi is typically within about 10% of the measured edge of absorption."]}, "run_times": {"this_property": ["r²SCAN single point with band energies, 5 runs (54 atoms, 32 k-points): from 27 s (bands at 16 k-points) to 6.1 min (bands at 320 k-points) on 16 vCPUs (AMD EPYC), summing to 15 min.", "BoltzTraP2, band interpolation and Boltzmann transport (54 atoms, 20 bands, 211 irreducible k-points): 7 s on 4 vCPUs (AMD EPYC).", "Together these used 3.9 vCPU-hours."]}}